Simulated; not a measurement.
{"formula": "Mg2MnRuAs2", "space_group": "Ibam", "property": "Mössbauer parameters", "of": {"nucleus": "99Ru"}, "method": {"name": "r²SCAN", "program": "dft", "known_error": "In our tests its isomer shifts missed 11 measured ones by 0.06 mm/s on average, of a range of 1.9."}, "notes": ["The parameters are for atoms at rest. Velocities are for the γ ray of 89.4 keV. The coupling is eQVzz, for the excited level's tabulated quadrupole moment Q of +231 mb (Stone, IAEA, INDC(NDS)-0833, 2021).", "The hyperfine field rests on the calculated magnetic order, leaves out its orbital and dipolar parts, which can be as large, and isn't given as a value. In our tests on two oxides, with parallel spins, it was 0.9 and 2.9 times the measured one.", "The isomer shift is against Ru metal, from the density at the nucleus by a straight line that is fitted to the measured shifts of 11 sites. Four of those are complex ions, which we calculated in salts of our own choice. We haven't compared this nucleus's calculated couplings with measured ones.", "The gradients are those of the magnetic state, whose order, uneven filling of the orbitals or slight distortion can give a site a gradient or an asymmetry that the structure's symmetry forbids.", "The remaining notes are on the crystal's structure and ground state.", "r²SCAN can give a metal moments that are too large, or that the real one lacks, and can choose the wrong order."], "values": {"sites": {"Ru": {"isomer_shift_mm_per_s": -0.66, "quadrupole_coupling_mm_per_s": 0.22, "Vzz_1e21_V_per_m2": 2.79, "asymmetry": 0.17, "Vzz_axis": "along b", "contact_hyperfine_field_T": null}}}, "structure": {"cell": {"a": 5.553, "b": 12.536, "c": 5.856}, "sites": [["Mg", "8j", 0.237, 0.3386, 0], ["Mn", "4a", 0, 0, 0.25], ["Ru", "4b", 0.5, 0, 0.25], ["As", "8j", 0.2467, 0.1245, 0]], "relaxed_in": "r²SCAN", "starting_structure": "a calculated one from the Alexandria database"}, "ground_state": {"method": "r²SCAN", "program": "dft", "energy_above_hull_meV_per_atom": 109, "magnetic_order": "antiferromagnetic"}, "notes_on_the_results": {"notes": ["At Ru the calculation gives a contact hyperfine field of zero.", "By Löwdin's projections, Ru's d orbitals hold 7.76 electrons, and dxy + dx²−y² − (dxz + dyz)/2 − dz² is −0.04, with z along the axis of Vzz. These counts move charge from anions to cations, so they compare only between sites with like neighbours, and to about 0.03 electron. A positive imbalance makes Vzz more positive, but uneven p orbitals, which aren't counted, often outweigh it."]}, "run_times": {"this_property": ["r²SCAN single point with electric field gradients, 2 runs (24 atoms, spin-polarised): 37 s (240 k-points) and 66 s (450 k-points) on 16 vCPUs (AMD EPYC).", "r²SCAN single point (24 atoms, 240 k-points, spin-polarised): 72 s on 16 vCPUs (Intel Xeon).", "Together these used 47 vCPU-minutes."]}}